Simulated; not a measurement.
{"formula": "Ca2CuRh3O8", "space_group": "Cm", "property": "altermagnetism and spin splitting", "method": {"name": "r²SCAN+U (U = 3 eV on Cu)", "program": "dft", "known_error": "Its classing of a given order agreed with a second analysis for all 137 antiferromagnets in our tests, so it is as sure as the calculated order and structure."}, "notes": ["These values belong to the calculated collinear order, which may well not be the real one, and another order would have others.", "The remaining notes are on the crystal's structure and ground state.", "r²SCAN+U can choose the wrong magnetic order, or give one to a crystal that really has none.", "Where Cu is beyond divalent, the gap and the moments can be false: r²SCAN with a U gave both to LaCuO₃, whose films are paramagnetic metals (Wang et al., arXiv:2504.07369, 2025).", "With a U, an order of the d orbitals can distort a crystal far more than it really does."], "caution": "The crystal's structure or ground state is in some doubt; see the notes after the results.", "values": {"is_altermagnet": false, "largest_spin_moment_within_a_sphere_μB": 0.47}, "structure": {"cell": {"a": 10.454, "b": 6.303, "c": 6.612, "beta": 125.64}, "sites": [["Ca", "2a", 0, 0, 0], ["Ca", "2a", 0.3681, 0, 0.1065], ["Cu", "2a", 0.56, 0, 0.7109], ["Rh", "2a", 0.0023, 0, 0.4949], ["Rh", "4b", 0.2531, 0.2516, 0.4992], ["O", "2a", 0.2435, 0, 0.6906], ["O", "2a", 0.2655, 0, 0.3184], ["O", "2a", 0.7373, 0, 0.6845], ["O", "2a", 0.7635, 0, 0.3102], ["O", "4b", 0.0193, 0.22, 0.295], ["O", "4b", 0.4964, 0.2813, 0.7118]], "relaxed_in": "r²SCAN+U (U = 3 eV on Cu)", "starting_structure": "a calculated one from the Alexandria database"}, "ground_state": {"method": "r²SCAN+U", "program": "dft", "energy_above_hull_meV_per_atom": 69, "magnetic_order": "antiferromagnetic"}, "notes_on_the_results": {"notes": ["In the calculated order, spins are parallel out to 4.51 Å, and opposed in all of the Cu–Rh1 pairs at 5.13 Å and in all at 5.58 Å. An element's sites are numbered as they come in the structure. The real crystal's pattern can be another.", "It isn't an altermagnet, since a translation takes one spin's atoms to the other's, which makes the two spins' bands the same at every k-point. None of the orders that were searched is one.", "The remaining notes are on the crystal's structure and ground state.", "The crystal's relaxation began in space group R3m with 14 atoms in the primitive cell, and didn't keep that symmetry.", "The crystal has moments on Rh, which has no U, and in our tests on such compounds so narrow a gap in r²SCAN+U was typically a seventh of HSE06's.", "The ground state leaves out spin–orbit coupling, which is strong on Rh, and can change or remove the moments, and with them the order and any gap."]}}